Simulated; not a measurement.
{"material": "amorphous SiO₂/largely crystalline HfO₂ with an oxide layer of Y, at 10.9×10¹⁴ cations/cm²", "family": "thinner and thicker dipole layers between amorphous silica and largely crystalline hafnia", "design": {"dopant": "Y", "codopant": null, "share": 50, "cations": 12}, "added_cations_1e14_per_cm2": {"Y": 10.88}, "method": "Learned potentials made this structure. NEP89 quenched the two films, and PET-MAD relaxed them, and then, with every mass set to 25 u, melted the middle of the stack at 5000 K, held it at 3200 K for 4.5 ps, cooled it to 1400 K in 9 ps and then to 100 K, and relaxed it. r²SCAN at 500 eV (PAW, Γ point, dipole correction) then relaxed it for up to 12 steps, towards 0.12 eV/Å. Atoms tagged 0 stayed where the potentials put them, and those tagged 2 moved as one body. The undoped stacks' and crystalline oxides' values were calculated beforehand in the DFT code, with the same PAW files. A threshold shift is the vacuum step of a blank, which is the same stack with a layer of HfO₂, less this stack's. The blank's layer has as many cations as this one. What HSE06 adds to the blank is taken from a blank with eight. No cell was tested for whether bonds still join the silica to the hafnia.", "check_against_measurements": "At this dose the method failed its check. With La, Al and Y, mean shifts from the blank were 0.37 V off, where predicting no shift gives 0.29, though the three came out in the measured order. From the stack with no layer, which wasn't the check's zero, they were 0.20 V off. The measured values were interpolated or scaled from other doses, and the other elements and quantities are unchecked at this one. Measured with Y alone, in other stacks: −0.14 V for 0.1 nm of its oxide, and −0.22 V for 0.7 nm (Zheng et al., IEEE Transactions on Electron Devices, 2022).", "limits": "There is no silicon channel, gate metal or fixed charge, and the layer was put at the interface by hand. The potentials have no explicit long-range electrostatics. PET-MAD's energies favour large dipoles more than r²SCAN's do, so it probably exaggerates differences between layers. The slab's free faces can set its gap. The melt's height is fixed by an assumed volume for each oxide, which the added thickness mostly repeats.", "note": "This is one small glass. Its step scatters from glass to glass by 0.6 to 1.2 V, depending on the layer, so only the mean of many is a prediction. A state's shares are as the DFT code divides it among the atoms, and another division would give other shares.", "zero_of_the_shifts": "The blank only adds HfO₂ to HfO₂, which should shift nothing, yet its vacuum step lies 0.41 ± 0.05 V from that of the stack with no layer, for an unknown cause. So the zero of these shifts is unsure by about that much, and those from the blank were mostly more negative than the measured ones.", "threshold_shift_of_all_cells_V": {"mean": -0.667, "standard_error": 0.079, "cells": 128, "mean_from_the_stack_with_no_layer": -0.257}, "r2SCAN": {"vacuum_step_hafnia_less_silica_eV": -1.574, "slab_gap_eV": 3.85, "highest_filled_state_shares": {"O": 0.95, "Si": 0.0, "Hf": 0.04, "Y": 0.01}, "lowest_empty_state_shares": {"O": 0.39, "Si": 0.0, "Hf": 0.57, "Y": 0.04}, "threshold_shift_V": 0.221, "largest_force_left_eV_per_angstrom": 0.09, "dopants": {"Y": {"effective_coordination_number": 4.99, "oxygen_bond_angstrom": 2.25, "share_of_its_oxygens_on_Si": 0.39, "share_of_its_oxygens_on_Hf": 0.56}}, "Si_O_Si_bridges": 41, "oxygens_on_one_Si": 14, "O_O_bonds": 0}, "structure_from_the_learned_potentials": {"cell_angstrom": [10.5, 10.5, 31.0], "elements": "O O O O Si Si O Si Si Si Si O O Si O O O O Si O O O Si O O O Si Si O Si Si Si Si O O O O Si O O O Si O Si O O O O Si O O O O O O Si Si O Si O O O O O Si O O O O Si O O Hf O O O O O O O O O O O O O O Hf O Hf O Hf O O Hf O O O O O Hf Hf O Hf O O O O O Hf O Hf Hf Hf O Hf O Hf O Hf O O O O O O Hf Hf Hf O Hf O O O Hf Hf Hf O O O O Hf Hf O Y O Y O Y Y O Y O Y O O O Y O O Y O O O Y O O O Y Y O O O Y", "tags": "111001101011111101001001001001000101011101111011100000110100111010100101112111121122211222112212121121212222222112221212121211122212112121121112111111111111111111111111111111", "positions_angstrom": [[1.646, 4.499, 11.542], [0.97, 6.37, 13.445], [10.01, 4.202, 13.092], [1.158, 9.436, 7.573], [10.282, 9.322, 8.379], [6.677, 6.337, 12.855], [2.03, 9.899, 12.666], [3.871, 9.848, 6.887], [3.286, 4.008, 15.147], [7.702, 5.45, 6.839], [3.725, 0.244, 9.765], [3.659, 7.402, 10.694], [0.844, 6.769, 10.509], [8.042, 8.976, 13.157], [8.02, 9.473, 14.701], [8.296, 2.084, 12.884], [6.388, 6.367, 6.64], [0.279, 1.109, 11.713], [8.786, 3.986, 9.232], [4.925, 8.612, 6.717], [10.243, 4.468, 9.672], [4.45, 1.598, 9.209], [5.206, 7.167, 7.4], [8.422, 0.79, 10.648], [5.641, 7.363, 8.965], [8.546, 9.056, 5.799], [4.055, 6.531, 14.159], [4.771, 2.083, 7.696], [7.656, 3.997, 6.104], [1.1, 5.266, 10.123], [1.164, 9.407, 5.961], [3.706, 4.853, 8.296], [9.131, 0.048, 6.202], [4.667, 5.03, 9.684], [3.899, 6.18, 7.36], [7.924, 3.404, 10.51], [9.299, 10.493, 7.832], [9.3, 2.947, 13.848], [6.101, 1.743, 11.691], [5.676, 6.778, 14.177], [9.624, 7.906, 7.919], [9.745, 10.481, 11.17], [3.66, 5.614, 15.541], [7.706, 2.051, 11.365], [4.627, 10.205, 11.014], [0.422, 7.996, 5.553], [2.267, 0.563, 10.305], [6.066, 6.547, 11.394], [4.953, 6.638, 10.234], [3.931, 3.467, 7.464], [6.352, 2.299, 7.563], [4.395, 0.877, 6.652], [0.125, 0.099, 5.496], [2.744, 9.601, 5.703], [9.17, 3.155, 17.834], [1.895, 0.801, 11.894], [9.46, 7.758, 6.283], [9.388, 9.441, 12.374], [7.792, 2.586, 6.91], [8.871, 6.288, 6.063], [6.852, 4.791, 13.168], [5.102, 0.356, 13.765], [7.925, 7.352, 13.069], [8.246, 1.367, 5.92], [5.577, 0.193, 12.238], [8.867, 2.793, 8.121], [2.866, 2.008, 12.364], [2.251, 5.004, 8.994], [7.91, 5.144, 8.444], [1.014, 4.808, 13.031], [3.472, 9.816, 8.475], [10.361, 9.556, 9.977], [7.227, 3.392, 18.254], [0.645, 6.12, 21.823], [1.418, 9.456, 25.501], [0.943, 1.738, 17.93], [0.662, 9.377, 21.319], [2.66, 4.071, 19.73], [7.474, 8.795, 18.327], [6.66, 5.958, 25.504], [2.591, 7.585, 19.679], [2.32, 8.047, 17.076], [1.732, 7.706, 23.685], [9.475, 9.461, 25.452], [9.472, 5.965, 25.459], [3.151, 5.68, 21.726], [5.012, 8.204, 19.559], [5.512, 0.708, 25.073], [4.262, 4.215, 23.491], [8.104, 5.962, 23.982], [4.708, 5.341, 18.655], [3.921, 7.125, 18.082], [4.262, 0.708, 23.486], [6.988, 4.21, 23.688], [9.551, 1.154, 18.314], [6.987, 0.71, 23.688], [8.308, 6.094, 21.869], [4.218, 5.968, 25.45], [5.499, 6.334, 21.171], [7.083, 4.26, 20.101], [5.516, 4.21, 25.076], [4.068, 0.891, 21.336], [6.986, 7.71, 23.691], [1.408, 4.391, 21.226], [1.735, 0.708, 23.684], [9.514, 0.71, 23.498], [9.474, 2.46, 25.453], [6.661, 9.46, 25.504], [1.733, 4.212, 23.679], [2.85, 9.458, 23.968], [4.219, 9.461, 25.441], [0.837, 0.933, 21.57], [10.095, 7.71, 21.49], [0.27, 0.708, 25.079], [9.514, 4.212, 23.499], [5.512, 7.709, 25.077], [0.659, 5.236, 16.725], [0.27, 4.209, 25.08], [7.523, 5.208, 17.37], [0.268, 7.707, 25.083], [3.358, 9.501, 21.863], [1.416, 5.955, 25.502], [8.154, 9.223, 21.704], [1.417, 2.462, 25.496], [2.321, 0.735, 20.14], [2.7, 2.348, 21.956], [4.638, 4.568, 20.449], [2.853, 5.96, 23.971], [8.102, 9.46, 23.98], [4.22, 2.46, 25.44], [8.794, 4.216, 21.308], [6.661, 2.459, 25.5], [5.822, 0.06, 20.763], [9.709, 0.791, 20.319], [8.104, 2.459, 23.979], [3.882, 7.593, 21.253], [2.851, 2.461, 23.966], [7.941, 2.407, 21.899], [0.163, 2.834, 21.673], [9.515, 7.707, 23.498], [10.216, 9.732, 17.889], [8.615, 9.12, 16.747], [7.75, 0.647, 21.016], [4.262, 7.708, 23.488], [2.048, 7.823, 11.984], [8.267, 3.384, 15.033], [1.102, 6.982, 15.612], [2.831, 3.163, 16.425], [6.994, 1.248, 15.16], [4.216, 3.601, 12.156], [3.696, 5.657, 12.87], [9.538, 5.775, 18.062], [9.639, 7.463, 16.404], [7.161, 7.528, 20.314], [10.405, 2.054, 14.562], [3.5, 0.054, 17.796], [5.006, 8.114, 16.837], [6.55, 4.676, 15.399], [9.316, 7.302, 19.704], [8.544, 0.682, 16.635], [5.7, 10.068, 18.408], [10.17, 4.6, 19.944], [6.828, 9.659, 12.301], [4.718, 2.464, 20.06], [1.704, 9.448, 18.781], [5.841, 0.051, 16.357], [4.603, 3.51, 14.364], [3.198, 7.884, 14.28], [3.036, 2.233, 18.433], [4.058, 9.636, 15.623], [1.902, 4.06, 14.234], [6.139, 2.895, 16.686], [7.497, 1.341, 19.09], [0.521, 3.133, 16.282]]}, "structure_after_r2SCAN": {"cell_angstrom": [10.5, 10.5, 31.0], "elements": "O O O O Si Si O Si Si Si Si O O Si O O O O Si O O O Si O O O Si Si O Si Si Si Si O O O O Si O O O Si O Si O O O O Si O O O O O O Si Si O Si O O O O O Si O O O O Si O O Hf O O O O O O O O O O O O O O Hf O Hf O Hf O O Hf O O O O O Hf Hf O Hf O O O O O Hf O Hf Hf Hf O Hf O Hf O Hf O O O O O O Hf Hf Hf O Hf O O O Hf Hf Hf O O O O Hf Hf O Y O Y O Y Y O Y O Y O O O Y O O Y O O O Y O O O Y Y O O O Y", "tags": "111001101011111101001001001001000101011101111011100000110100111010100101112111121122211222112212121121212222222112221212121211122212112121121112111111111111111111111111111111", "positions_angstrom": [[1.64, 4.481, 11.482], [0.958, 6.342, 13.341], [10.006, 4.15, 13.032], [1.158, 9.436, 7.573], [10.282, 9.322, 8.379], [6.722, 6.294, 12.774], [2.02, 9.92, 12.671], [3.871, 9.848, 6.887], [3.307, 3.961, 15.023], [7.702, 5.45, 6.839], [3.714, 0.244, 9.75], [3.64, 7.384, 10.669], [0.823, 6.77, 10.459], [8.032, 8.927, 13.057], [7.949, 9.406, 14.594], [8.292, 2.015, 12.814], [6.388, 6.367, 6.64], [0.268, 1.117, 11.675], [8.786, 3.986, 9.232], [4.925, 8.612, 6.717], [10.24, 4.46, 9.657], [4.45, 1.598, 9.209], [5.206, 7.167, 7.4], [8.435, 0.765, 10.572], [5.641, 7.363, 8.965], [8.546, 9.056, 5.799], [4.086, 6.485, 14.047], [4.771, 2.083, 7.696], [7.656, 3.997, 6.104], [1.088, 5.265, 10.094], [1.164, 9.407, 5.961], [3.706, 4.853, 8.296], [9.131, 0.048, 6.202], [4.667, 5.019, 9.676], [3.899, 6.18, 7.36], [7.914, 3.387, 10.488], [9.299, 10.493, 7.832], [9.297, 2.882, 13.773], [6.109, 1.677, 11.606], [5.711, 6.731, 14.081], [9.624, 7.906, 7.919], [9.752, 10.479, 11.135], [3.706, 5.56, 15.429], [7.704, 2.009, 11.299], [4.61, 10.155, 10.965], [0.422, 7.996, 5.553], [2.258, 0.553, 10.292], [6.076, 6.539, 11.342], [4.941, 6.632, 10.218], [3.931, 3.467, 7.464], [6.352, 2.299, 7.563], [4.395, 0.877, 6.652], [0.125, 0.099, 5.496], [2.744, 9.601, 5.703], [9.152, 3.086, 17.671], [1.878, 0.808, 11.875], [9.46, 7.758, 6.283], [9.395, 9.44, 12.338], [7.792, 2.586, 6.91], [8.871, 6.288, 6.063], [6.913, 4.751, 13.07], [5.105, 0.299, 13.667], [7.976, 7.304, 12.955], [8.246, 1.367, 5.92], [5.59, 0.138, 12.153], [8.867, 2.793, 8.121], [2.839, 2.029, 12.307], [2.251, 5.004, 8.994], [7.91, 5.144, 8.444], [1.0, 4.774, 12.96], [3.472, 9.816, 8.475], [10.395, 9.54, 9.973], [7.199, 3.298, 18.101], [0.554, 6.008, 21.664], [1.351, 9.369, 25.306], [0.929, 1.638, 17.752], [0.598, 9.283, 21.148], [2.619, 3.973, 19.558], [7.425, 8.712, 18.191], [6.593, 5.871, 25.309], [2.531, 7.499, 19.485], [2.289, 8.02, 16.89], [1.665, 7.619, 23.49], [9.408, 9.374, 25.257], [9.405, 5.878, 25.264], [3.069, 5.606, 21.539], [4.956, 8.1, 19.392], [5.446, 0.621, 24.878], [4.195, 4.128, 23.296], [8.037, 5.874, 23.787], [4.656, 5.29, 18.496], [3.88, 7.061, 17.895], [4.195, 0.621, 23.291], [6.921, 4.123, 23.493], [9.526, 1.083, 18.135], [6.92, 0.622, 23.493], [8.246, 6.019, 21.68], [4.151, 5.881, 25.254], [5.43, 6.234, 21.018], [7.068, 4.196, 19.926], [5.449, 4.123, 24.881], [4.019, 0.806, 21.154], [6.919, 7.623, 23.496], [1.36, 4.294, 21.042], [1.668, 0.621, 23.489], [9.448, 0.622, 23.303], [9.407, 2.372, 25.258], [6.594, 9.373, 25.309], [1.666, 4.125, 23.484], [2.783, 9.37, 23.773], [4.152, 9.374, 25.246], [0.779, 0.832, 21.387], [10.026, 7.608, 21.302], [0.203, 0.621, 24.884], [9.447, 4.125, 23.304], [5.445, 7.622, 24.882], [0.67, 5.201, 16.609], [0.203, 4.122, 24.885], [7.472, 5.13, 17.221], [0.201, 7.62, 24.888], [3.303, 9.417, 21.67], [1.35, 5.867, 25.307], [8.094, 9.123, 21.511], [1.35, 2.374, 25.3], [2.271, 0.652, 19.973], [2.664, 2.277, 21.766], [4.575, 4.491, 20.275], [2.786, 5.872, 23.776], [8.035, 9.373, 23.785], [4.153, 2.373, 25.245], [8.764, 4.135, 21.132], [6.594, 2.372, 25.305], [5.773, -0.007, 20.582], [9.665, 0.699, 20.137], [8.038, 2.372, 23.784], [3.814, 7.508, 21.063], [2.784, 2.374, 23.771], [7.888, 2.321, 21.704], [0.114, 2.736, 21.504], [9.448, 7.619, 23.303], [10.173, 9.652, 17.731], [8.566, 9.036, 16.618], [7.711, 0.56, 20.829], [4.195, 7.621, 23.293], [2.01, 7.851, 11.914], [8.261, 3.315, 14.948], [1.042, 6.944, 15.488], [2.852, 3.109, 16.295], [6.949, 1.198, 15.047], [4.212, 3.579, 12.015], [3.734, 5.59, 12.774], [9.492, 5.681, 17.901], [9.572, 7.368, 16.262], [7.099, 7.401, 20.131], [10.412, 1.986, 14.466], [3.466, -0.027, 17.663], [4.975, 8.079, 16.691], [6.529, 4.608, 15.274], [9.261, 7.193, 19.518], [8.487, 0.599, 16.495], [5.65, 9.976, 18.255], [10.139, 4.497, 19.769], [6.824, 9.586, 12.182], [4.696, 2.388, 19.883], [1.662, 9.386, 18.603], [5.767, 0.027, 16.234], [4.605, 3.451, 14.221], [3.219, 7.829, 14.139], [3.027, 2.139, 18.269], [4.005, 9.604, 15.48], [1.897, 4.045, 14.157], [6.09, 2.834, 16.549], [7.463, 1.278, 18.922], [0.541, 3.094, 16.161]]}, "run_times": ["melt and quench of 2 cells with the learned potential PET-MAD, 64 runs (174 atoms): 2,222 to 5,512 s each on 4 vCPUs (AMD EPYC, Intel Xeon).", "r²SCAN relaxation, 128 runs (174 atoms): 111 to 937 s each on 16 vCPUs (AMD EPYC, Intel Xeon).", "HSE06 single point, 4 runs (174 atoms): 446 to 554 s each on 16 vCPUs (AMD EPYC)."]}